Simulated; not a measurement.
{"formula": "Sc3TaCo4", "space_group": "P4/mmm", "property": "magnetic moments under pressure", "method": {"name": "r²SCAN, from cells of slightly less and more volume with the shape and atoms relaxed, at 0 K", "program": "dft", "known_error": "In our tests of r²SCAN on three strongly magnetic metals, the net moment's fall with pressure was within 12% of the measured one in two of them, but three times too small in YFe₂, and in 29 crystals whose d ln m/d ln V was 1 or more, another meta-GGA found no magnetic order in half, and typically differed by a factor of two in the rest."}, "notes": ["The values leave out spin–orbit coupling.", "The remaining notes are on the crystal's structure and ground state.", "r²SCAN puts the magnetic metals Cr, Fe and Co too low in energy beside many of their compounds, so one that has been made can seem unstable, most of all where that element is among its competing phases.", "r²SCAN can give a metal moments that are too large, or that the real one lacks, and can choose the wrong order."], "caution": "The crystal's structure or ground state is in some doubt; see the notes after the results.", "values": {"log_moment_slope_with_log_volume": 1.71, "hydrostatic_bulk_modulus_GPa": 124}, "structure": {"cell": {"a": 3.113, "c": 12.602}, "sites": [["Sc", "1a", 0, 0, 0], ["Sc", "2g", 0, 0, 0.2486], ["Ta", "1b", 0, 0, 0.5], ["Co", "2h", 0.5, 0.5, 0.1275], ["Co", "2h", 0.5, 0.5, 0.3884]], "relaxed_in": "r²SCAN", "starting_structure": "a calculated one from the Alexandria database"}, "ground_state": {"method": "r²SCAN", "program": "dft", "energy_above_hull_meV_per_atom": 12, "magnetic_order": "ferromagnetic", "kind_of_order_is_decided_in_this_method": false}, "notes_on_the_results": {"notes": ["With 2% less and more volume (steps of 0.02 in ln V), and the shape and atoms relaxed, in the same magnetic order, the pressure changes by +2.59 and −2.37 GPa, which is a bulk modulus of 124 GPa. Each 1% of volume changes a by 0.32% and c by 0.36%.", "The integral of the spin density's size, which is 0.98 μB per atom, changes by −3.41% when squeezed and by +3.44% when stretched, so d ln m/d ln V is 1.71. The net moment changes by +0.021 and −0.023 μB per formula unit.", "The remaining notes are on the crystal's structure and ground state.", "Another structure of this formula, one built by analogy with a form of Sc₃HfCo₄, in space group Pmmm, lies 7 meV per atom below the crystal.", "The magnetic order is undecided, since the lowest states are too close to rank with confidence."]}, "run_times": {"this_property": ["r²SCAN relaxation in a fixed cell, 5 runs (8 atoms, 726 k-points, spin-polarised): from 14 s (1 step) to 25 s (4 steps) on 16 vCPUs (AMD EPYC), summing to 93 s."]}}